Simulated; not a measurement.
{"material": "amorphous Ti₉₁Si₉ oxide", "family": "optical oxide films and glasses", "design": {"base": "Ti", "second": "Si", "second_percent": 9, "third": null, "third_percent": 0, "fourth": null, "fourth_percent": 0}, "nominal_atomic_percent": {"O": 66.67, "Si": 3.0, "Ti": 30.33}, "method": "One cell of this glass, which learned potentials quenched from the melt and DFT then relaxed. One cell's values scatter about the glass's. Springs kept the hot anions from pairing. So fast a quench leaves more disorder than a real glass has, and the composition may really crystallise or unmix. VASP then calculated the cells in r²SCAN+rVV10 at one k-point, without spin. A cell counts as relaxed if no force is over 0.15 eV/Å. A learned potential proposes how the ions follow a strain or a field, and directions in which it slides are pinned. That can leave one cell's modulus a fifth too high. The moduli are Voigt's averages, an upper bound. Neighbours are counted within 1.32 times the cation's usual distance to its three nearest anions, and their means are over the cations. The mean bond length averages each kind of bond's median. The formation energy is from the elements' crystals and molecules, whose runs had their own cutoff and k-meshes, with no correction. The electrons' responses are plain r²SCAN's. The spectrum is of independent electrons on a finer mesh, with the empty bands raised by HSE06's shift. Tauc's line is fitted where α is 30,000 to 200,000 per cm, and no gap is given where it ends well below the cells' lowest transitions. The index is at 633 nm, from ε∞ in a finite field, with that spectrum's dispersion.", "check_against_measurements": {"summary": "Against measurements on dense films and bulk glasses of oxides and oxynitrides, this method's mean error, and its root-mean-square error in a change, were: density 1% low and 5% (45 cases); Young's modulus 18% low and 21% (29 cases); index 1% high and 3% (34 cases); dielectric constant κ 3% low and 37% (76 cases); Tauc gap 13% low and 23% (31 cases, and 1 with no value). Over amorphous materials of all sorts, they were 1% high and 2% for 50 bond lengths, and 1% high and 13% for 53 coordination numbers. No formation energy or thermal conductivity was compared.", "properties": {"density": {"bar": "met", "least_change_taken_as_resolved": "12%"}, "Young's modulus": {"bar": "missed, with an error in a change of 21% (23% among films), against a bar of 11% and 64% for predicting no change", "least_change_taken_as_resolved": "26%"}, "refractive index": {"bar": "missed, with an error in a change of 4.1% among films, against a bar of 3.5% and 19% for predicting no change", "least_change_taken_as_resolved": "7%"}, "dielectric constant κ": {"bar": "missed, with an error in a change of 37% (45% among films), against a bar of 15% and 90% for predicting no change", "least_change_taken_as_resolved": "57%"}, "Tauc gap": {"bar": "missed, with an error in a change of 23%, against a bar of 9% and 39% for predicting no change", "least_change_taken_as_resolved": "26%"}, "mean bond length": {"bar": "missed, with an error in a change of 2.7% among films, against a bar of 2% and 22% for predicting no change", "least_change_taken_as_resolved": "4%"}, "mean coordination number": {"bar": "missed, with an error in a change of 13% (15% among films), against a bar of 10% and 69% for predicting no change", "least_change_taken_as_resolved": "17%"}}}, "atoms_in_the_cell": {"O": 66, "Si": 3, "Ti": 30}, "density_g_per_cm3": 3.62, "mean_coordination": 5.242, "mean_bond_length_angstrom": 1.889, "formation_energy_ev_per_atom": -3.239, "failures": ["It gave no elastic constants. They came out unstable, which this method's noise can cause."], "structure_from_the_learned_potential": {"cubic_cell_side_angstrom": 10.56, "positions_angstrom": {"O": [[3.154, 10.447, 2.968], [3.663, 5.26, 2.39], [6.72, 1.448, 8.7], [5.62, 4.941, 5.822], [3.939, 1.633, 9.661], [9.211, 5.012, 5.153], [5.785, 3.662, 3.511], [10.285, 4.526, 8.425], [7.608, 5.198, 2.141], [7.985, 10.293, 5.228], [6.022, 9.754, 7.024], [1.098, 1.729, 2.437], [2.018, 1.32, 7.78], [3.312, 3.541, 4.512], [7.783, 7.248, 4.283], [6.89, 6.147, 9.252], [10.466, 5.764, 0.05], [3.484, 2.632, 1.899], [5.299, 6.607, 3.436], [3.194, 5.962, 5.217], [10.076, 6.484, 2.642], [8.63, 9.538, 8.037], [5.811, 3.804, 8.449], [0.911, 9.078, 4.179], [9.833, 3.582, 1.733], [2.469, 3.649, 8.828], [8.653, 7.309, 10.439], [6.533, 7.377, 6.727], [7.366, 8.455, 1.956], [5.9, 6.706, 0.916], [5.991, 8.695, 9.257], [8.113, 2.56, 3.034], [9.471, 6.844, 7.939], [5.732, 9.069, 4.349], [9.405, 8.238, 5.695], [4.836, 1.238, 3.937], [1.081, 3.727, 6.409], [1.666, 7.706, 1.129], [3.766, 8.355, 6.117], [9.037, 2.435, 7.298], [1.255, 8.268, 6.82], [10.12, 2.452, 5.024], [2.902, 7.841, 3.328], [1.5, 10.198, 0.981], [1.899, 4.495, 0.713], [4.665, 6.39, 8.165], [0.834, 6.388, 5.123], [4.695, 8.889, 1.666], [2.048, 1.291, 4.97], [1.945, 6.384, 8.763], [1.072, 4.341, 3.403], [3.407, 8.884, 8.75], [8.311, 4.111, 10.2], [3.694, 6.848, 0.065], [1.284, 1.881, 10.256], [6.75, 2.329, 5.781], [9.544, 0.368, 3.386], [7.946, 4.664, 7.406], [7.634, 9.97, 10.56], [10.538, 0.104, 6.428], [9.818, 9.009, 1.749], [6.471, 2.556, 0.751], [9.65, 0.987, 0.929], [0.421, 8.48, 9.538], [4.493, 4.227, 0.085], [6.806, 0.407, 2.608]], "Si": [[3.381, 4.107, 1.308], [2.456, 2.053, 9.136], [0.739, 1.047, 0.964]], "Ti": [[6.963, 6.784, 2.727], [0.356, 4.984, 1.873], [2.294, 7.903, 9.695], [5.5, 2.571, 9.8], [7.011, 8.085, 0.122], [8.419, 10.308, 1.671], [1.269, 4.874, 9.387], [7.095, 8.786, 5.508], [7.23, 2.794, 7.428], [7.897, 3.621, 1.357], [4.045, 7.204, 1.973], [3.052, 1.722, 3.464], [9.815, 9.951, 4.982], [1.87, 4.69, 5.013], [7.082, 10.12, 8.585], [8.81, 5.614, 9.319], [1.001, 1.65, 6.301], [10.37, 7.749, 0.641], [4.636, 4.92, 4.292], [2.184, 7.788, 5.338], [6.292, 5.703, 7.287], [6.521, 2.118, 3.967], [5.115, 5.856, 9.896], [5.191, 10.091, 3.007], [1.8, 9.187, 2.561], [9.717, 3.982, 6.654], [10.161, 8.403, 7.674], [9.955, 2.194, 3.292], [9.636, 6.597, 4.513], [4.786, 8.359, 7.571]]}}, "structure_relaxed_by_dft": {"cubic_cell_side_angstrom": 10.572, "positions_angstrom": {"O": [[3.146, 10.456, 2.978], [3.679, 5.272, 2.387], [6.734, 1.456, 8.704], [5.623, 4.946, 5.828], [3.935, 1.65, 9.659], [9.234, 5.005, 5.187], [5.791, 3.667, 3.515], [10.319, 4.554, 8.444], [7.619, 5.198, 2.145], [7.993, 10.32, 5.264], [6.043, 9.757, 7.042], [1.1, 1.69, 2.452], [1.973, 1.332, 7.803], [3.314, 3.547, 4.507], [7.804, 7.254, 4.293], [6.886, 6.144, 9.264], [10.484, 5.806, 0.05], [3.477, 2.641, 1.908], [5.32, 6.615, 3.447], [3.194, 5.958, 5.197], [10.069, 6.467, 2.677], [8.641, 9.55, 8.048], [5.821, 3.805, 8.443], [0.893, 9.088, 4.168], [9.852, 3.58, 1.735], [2.462, 3.673, 8.823], [8.641, 7.315, 10.458], [6.548, 7.377, 6.753], [7.377, 8.475, 1.97], [5.896, 6.726, 0.929], [6.0, 8.7, 9.271], [8.105, 2.552, 3.018], [9.497, 6.875, 7.96], [5.762, 9.081, 4.375], [9.409, 8.263, 5.708], [4.833, 1.24, 3.962], [1.053, 3.692, 6.381], [1.648, 7.705, 1.14], [3.786, 8.326, 6.118], [9.07, 2.447, 7.295], [1.266, 8.273, 6.796], [10.142, 2.334, 4.973], [2.898, 7.854, 3.334], [1.501, 10.194, 0.96], [1.902, 4.518, 0.716], [4.664, 6.407, 8.18], [0.841, 6.393, 5.121], [4.707, 8.896, 1.698], [2.077, 1.275, 5.004], [1.95, 6.423, 8.773], [1.088, 4.347, 3.393], [3.419, 8.913, 8.75], [8.35, 4.144, 10.221], [3.702, 6.895, 0.072], [1.295, 1.906, 10.285], [6.767, 2.352, 5.785], [9.507, 0.31, 3.354], [7.956, 4.671, 7.445], [7.64, 9.982, 0.001], [10.551, 0.058, 6.463], [9.83, 9.009, 1.728], [6.474, 2.579, 0.736], [9.666, 0.994, 0.945], [0.436, 8.518, 9.528], [4.493, 4.248, 0.075], [6.794, 0.395, 2.614]], "Si": [[3.385, 4.115, 1.307], [2.447, 2.074, 9.142], [0.746, 1.042, 0.957]], "Ti": [[6.985, 6.791, 2.732], [0.342, 4.996, 1.878], [2.313, 7.938, 9.706], [5.505, 2.581, 9.793], [7.011, 8.111, 0.134], [8.431, 10.294, 1.698], [1.285, 4.913, 9.41], [7.121, 8.797, 5.548], [7.254, 2.797, 7.435], [7.909, 3.623, 1.343], [4.06, 7.209, 1.985], [3.051, 1.723, 3.479], [9.813, 9.975, 4.984], [1.864, 4.678, 5.009], [7.105, 10.133, 8.615], [8.806, 5.661, 9.324], [0.978, 1.625, 6.301], [10.396, 7.778, 0.588], [4.646, 4.933, 4.294], [2.214, 7.767, 5.309], [6.281, 5.698, 7.304], [6.521, 2.124, 3.97], [5.12, 5.885, 9.914], [5.19, 10.103, 3.042], [1.785, 9.205, 2.562], [9.733, 4.024, 6.718], [10.208, 8.438, 7.649], [9.94, 2.143, 3.252], [9.642, 6.599, 4.528], [4.801, 8.373, 7.578]]}}, "run_times": ["melt and quench on the learned potential PET-MAD-S 1.6 (with VASP's single points, to correct its pressure), 6 runs (99 atoms): 3,518 to 5,826 s each on 4 vCPUs (AMD EPYC, Intel Xeon).", "r²SCAN+rVV10 relaxation in VASP, 6 runs (99 atoms): 695 to 7,401 s each on 16 vCPUs (AMD EPYC, Intel Xeon).", "r²SCAN response to a field in VASP, 4 runs (99 atoms): 951 to 2,224 s each on 16 vCPUs (AMD EPYC, Intel Xeon).", "r²SCAN+rVV10 force constants in VASP, 4 runs (99 atoms): 1,464 to 2,707 s each on 16 vCPUs (AMD EPYC, Intel Xeon).", "r²SCAN+rVV10 elastic constants in VASP, 5 runs (99 atoms): 1,475 to 3,162 s each on 16 vCPUs (AMD EPYC, Intel Xeon).", "HSE06 levels in VASP, 4 runs (99 atoms): 191 to 323 s each on 16 vCPUs (AMD EPYC).", "r²SCAN optical spectrum in VASP, 4 runs (99 atoms): 635 to 1,106 s each on 16 vCPUs (AMD EPYC, Intel Xeon).", "r²SCAN+rVV10 elastic constants in VASP, with no result: 1,509 s on 16 vCPUs (AMD EPYC)."]}